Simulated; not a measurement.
{"formula": "La2TiNbN5", "space_group": "Cmc2_1", "property": "orbital make-up of the electronic states", "method": {"name": "r²SCAN, with Löwdin's projections of the states", "program": "our DFT code", "known_error": "In our tests on 61 crystals, our DFT code and VASP agreed within 0.05 eV on a centre and 1 point on a share nine times in ten, but another choice of orbitals often changes a share by 10 to 60% of itself, and typically moves a centre by 0.1 eV, or by 0.3 for an early metal's d and 0.7 for a metal's p."}, "notes": ["Our DFT code projects the states on free atoms' orbitals, made orthogonal by Löwdin's method, and our own script averages over energy, so counts and shares are approximate.", "A shell's centre is the mean energy of the middle 80% of its filled states, over all its element's atoms, and its marks are the means around their 10% and 90% points. Its count includes its share of the bonds, so a formally empty shell has one too.", "What a shell has below the lowest energy that is counted, as in the 2s bands of N, O and F, is left out, so its count can be short.", "Energies are from the valence-band top, and states are counted down to −12 eV. A shell may have gaps between its marks, so its centre is a mean and needn't be a level. Weight in a distant band can pull a mark far out, and the centre too.", "The shares of the highest filled and the lowest empty state are means over any states that are degenerate with them. Those within 0.3 eV can differ, since a flatter band nearby can outweigh that state.", "The rest of the states lies in shells that aren't named, such as most elements' outer s, or in no orbital, as between the atoms. Most metals' empty p shells aren't projected on, so their neighbours' counts and shares take in part of that weight.", "The d shell of La is wide enough to take in part of the neighbours' states, so its weight in the filled states can be too high.", "The f shell of La is empty in the free atom, so its count is mixed in from other states, and its weight in the filled states depends much on the projection.", "r²SCAN puts the empty f levels of La too low, so their share of the lowest empty states can be too high."], "values": {"filled_shells": {"La 5d": {"electrons_per_atom": 1.4, "centre_eV": -2.51, "lower_mark_eV": -4.6, "upper_mark_eV": -0.9}, "La 4f": {"electrons_per_atom": 0.2, "centre_eV": -1.56, "lower_mark_eV": -3.4, "upper_mark_eV": -0.5}, "Ti 3d": {"electrons_per_atom": 2.3, "centre_eV": -2.52, "lower_mark_eV": -4.0, "upper_mark_eV": -1.1}, "Nb 4d": {"electrons_per_atom": 2.9, "centre_eV": -3.31, "lower_mark_eV": -4.2, "upper_mark_eV": -1.6}, "N 2p": {"electrons_per_atom": 4.0, "centre_eV": -2.2, "lower_mark_eV": -3.9, "upper_mark_eV": -0.7}}, "shares_within_0.3_eV_of_the_valence_band_top_percent": {"N 2p": 83, "La 5d": 5, "La 4f": 3, "Ti 3d": 2, "Nb 4d": 2, "the rest": 4}, "shares_within_0.3_eV_of_the_conduction_band_bottom_percent": {"La 5d": 37, "Nb 4d": 33, "N 2p": 15, "La 4f": 5, "Ti 3d": 3, "the rest": 7}, "shares_of_the_highest_filled_state_percent": {"N 2p": 84, "La 5d": 6, "Ti 3d": 2, "Nb 4d": 2, "La 4f": 2, "the rest": 4}, "shares_of_the_lowest_empty_state_percent": {"La 5d": 42, "Nb 4d": 33, "N 2p": 12, "La 4f": 4, "Ti 3d": 2, "the rest": 7}}, "structure": {"cell": {"a": 3.361, "b": 13.988, "c": 10.683}, "sites": [["La", "4a", 0, 0.1056, 0], ["La", "4a", 0, 0.1355, 0.3824], ["Ti", "4a", 0, 0.453, 0.2303], ["Nb", "4a", 0, 0.2195, 0.6668], ["N", "4a", 0, 0.0508, 0.6432], ["N", "4a", 0, 0.2804, 0.0354], ["N", "4a", 0, 0.3157, 0.2888], ["N", "4a", 0, 0.3547, 0.6842], ["N", "4a", 0, 0.4967, 0.8929]], "relaxed_in": "r²SCAN", "starting_structure": "a calculated one from the Alexandria database"}, "ground_state": {"method": "r²SCAN", "program": "our DFT code", "energy_above_hull_meV_per_atom": 43, "magnetic_order": "none"}, "notes_on_the_results": {"notes": ["The remaining notes are on the crystal's structure and ground state.", "At its size, the gap in r²SCAN is typically 20 to 40% too narrow, by our tests, and can be under half the real one."]}, "run_times": {"this_property": ["Our DFT code, r²SCAN single point with density of states (18 atoms, 243 k-points, 1,734-point k-mesh for the density of states): 91 s on 16 vCPUs (AMD EPYC)."]}}